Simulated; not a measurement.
{"formula": "InS", "space_group": "R3m", "property": "refractive index and optical absorption", "method": {"name": "r²SCAN+rVV10 by independent particles, moved to HSE06's gap, without excitons, local fields, phonons or spin–orbit coupling", "program": "dft", "known_error": "In our tests on 54 crystals with direct gaps over 1.2 eV, it missed the refractive index measured below the gap by 3% on average, while Abbe numbers were about a quarter too high, and absorption near the edge was often only half the measured."}, "notes": ["Local fields would lower the index and the absorption most for light polarised perpendicular to its layers. In our tests on four layered semiconductors, that index less the one within the layers was 0.2 to 0.6 too high, so a large birefringence may be half the real one, and a small one many times too small or of the wrong sign.", "The onsets share the error of HSE06's gap. In our tests on 150 semiconductors to which it gave 1 to 4 eV, HSE06 missed the measured gap by 0.3 eV on average, and was up to about 1 eV too narrow in ionic ones.", "Coordinates of k are in the reciprocal axes of the conventional cell.", "The remaining notes are on the crystal's structure and ground state.", "The gap in r²SCAN+rVV10 is typically 20 to 30% too narrow, by our tests."], "caution": "Some of these results are doubtful; see the notes after them.", "structure": {"cell": {"a": 3.869, "c": 24.354}, "sites": [["In", "3a", 0, 0, 0], ["In", "3a", 0, 0, 0.1146], ["S", "3a", 0, 0, 0.2853], ["S", "3a", 0, 0, 0.4959]], "relaxed_in": "r²SCAN+rVV10", "starting_structure": "a calculated one from the Open Quantum Materials Database"}, "values": {"refractive_index_at_long_wavelengths": 2.57, "electronic_permittivity": 6.59, "refractive_index_at_589_nm": 2.78, "refractive_index_at_589_nm_by_polarisation": {"across c": 2.71, "along c": 2.93}, "birefringence_at_long_wavelengths": 0.131, "birefringence_at_589_nm": 0.225, "abbe_number": null, "onset_of_direct_absorption_at_1_per_μm_eV": 1.74, "onset_above_band_gap_eV": 0.08, "onset_of_direct_absorption_at_10_per_μm_eV": 3.46, "direct_absorption_at_589_nm_per_μm": 2.1, "efficiency_of_an_ideal_solar_cell_0.5_μm_thick_by_direct_absorption_percent": 24.9}, "ground_state": {"method": "r²SCAN+rVV10", "program": "dft", "energy_above_hull_meV_per_atom": 14, "magnetic_order": "none"}, "notes_on_the_results": {"notes": ["Every transition is moved up by 0.45 eV, which makes the least direct gap 1.66 eV, as in HSE06. That is also its band gap.", "The transition across r²SCAN+rVV10's least direct gap, at the zone-boundary point k = (0, 0, 1.5), is allowed: its Kane energy 2|p|²/m is 2.75 eV, as a mean over polarisations (0.00 across c and 8.2 along c).", "Some polarisation reaches 1 per μm at 1.67 eV, and at 3.05 eV all of them do, a spread of 1.39 eV. By axis, it is first reached at 3.05 eV across c and 1.67 eV along c.", "Up to 9 eV, the mean ε₂, smoothed, has peaks of 12 at 4.2 eV, 11 at 5.3 eV, 11 at 5.8 eV and 8.0 at 7.8 eV.", "Light of 589 nm lies above the direct gap, so the index there is the real part of a complex one, which we haven't tested and which can change fast with the wavelength. The mean index rises by 0.0994 from 656 to 486 nm, for an Abbe number of 17.9, which doesn't count, since the crystal absorbs at or near those wavelengths.", "Sunlight (AM1.5G) offers 23.8 mA/cm² above the band gap of 1.66 eV, of which a film 500 nm thick on a mirror, with no reflection at its front, absorbs 20.0. With only the radiative loss of a perfect absorber with that gap, a film's efficiency would be 24.9%.", "The remaining notes are on the crystal's structure and ground state.", "The crystal lies 14 meV per atom above another structure of this formula, a measured one (COD 1540925) in space group Pnnm."]}, "run_times": {"this_property": ["HSE06 single point with band energies (4 atoms, 196 k-points, bands at 1 k-point): 14 s on 16 vCPUs (AMD EPYC).", "r²SCAN+rVV10 single point with independent-particle optics, 2 runs (4 atoms, 196 k-points): 15 s (1 k-point for the optics, 7 empty bands) and 58 s (20 empty bands) on 4 vCPUs (AMD EPYC).", "Together these used 8.6 vCPU-minutes."]}}